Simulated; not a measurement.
{"formula": "EuOsRhB2", "space_group": "F222", "property": "electric field gradients and quadrupole couplings", "method": {"name": "r²SCAN", "program": "dft", "known_error": "These runs use the DFT code's usual PAW data, as the ground state did."}, "notes": ["The gradients are for atoms at rest. Vzz is the tensor's principal value of largest size. A coupling is the size of eQVzz/h, for the isotope's tabulated quadrupole moment Q (Stone, IAEA, INDC(NDS)-0833, 2021). A site's number counts its element's sites in the structure's order.", "Spin–orbit coupling is left out, which can move the gradients at and beside Eu and Os. In our tests it moved some heavy elements' by next to nothing, and Bi's in Bi₂Se₃ by over half.", "We haven't compared a gradient at Eu with measurement, so the known error doesn't cover it.", "We haven't compared a gradient at Os with measurement, so the known error doesn't cover it.", "The gradients are those of the magnetic state, whose order, uneven filling of the orbitals or slight distortion can give a site a gradient or an asymmetry that the structure's symmetry forbids. Where it makes a site's atoms differ, the largest is given. An NQR line leaves out the hyperfine field of that order, which would split it.", "The remaining notes are on the crystal's structure and ground state.", "r²SCAN puts Eu's filled 4f levels too high, which narrows the gap of a compound of divalent Eu or closes it, and its volume can be 5% too small. It also binds trivalent Eu too weakly, by about 0.6 eV for each Eu atom beyond its usual error, in our test against measurement.", "r²SCAN can choose the wrong magnetic order in a metal."], "caution": "Some of these results are doubtful; see the notes after them.", "structure": {"cell": {"a": 6.317, "b": 9.244, "c": 10.258}, "sites": [["Eu", "4a", 0, 0, 0], ["Eu", "4c", 0.25, 0.25, 0.25], ["Os", "8g", 0, 0, 0.3651], ["Rh", "8h", 0.25, 0.25, 0.6168], ["B", "8f", 0, 0.3285, 0], ["B", "8i", 0.25, 0.5625, 0.25]], "relaxed_in": "r²SCAN", "starting_structure": "a guess, made by putting other elements into another crystal's structure, and relaxing or resizing it with learned potentials"}, "values": {"sites": {"Eu1": {"Vzz_1e21_V_per_m2": 5.59, "asymmetry": 0.5, "isotope": "151Eu", "quadrupole_coupling_size_MHz": 122, "highest_NQR_line_MHz": 35.0}, "Eu2": {"Vzz_1e21_V_per_m2": 4.76, "asymmetry": 0.94, "isotope": "151Eu", "quadrupole_coupling_size_MHz": 104, "highest_NQR_line_MHz": 27.8}, "Os": {"Vzz_1e21_V_per_m2": 34.3, "asymmetry": 0.15, "Vzz_axis": "at 65° to its shortest bond (to B)", "isotope": "189Os", "quadrupole_coupling_size_MHz": 713, "highest_NQR_line_MHz": 358}, "Rh": {"Vzz_1e21_V_per_m2": 11.0, "asymmetry": 0.55}, "B1": {"Vzz_1e21_V_per_m2": 0.92, "asymmetry": 0.92, "isotope": "11B", "quadrupole_coupling_size_MHz": 0.905, "highest_NQR_line_MHz": 0.513}, "B2": {"Vzz_1e21_V_per_m2": -1.73, "asymmetry": 0.47, "isotope": "11B", "quadrupole_coupling_size_MHz": 1.7, "highest_NQR_line_MHz": 0.879}}}, "ground_state": {"method": "r²SCAN", "program": "dft", "energy_above_hull_meV_per_atom": 0, "magnetic_order": "ferromagnetic"}, "notes_on_the_results": {"notes": ["Among the atoms of Os, Vzz lies along 2 different directions.", "By Löwdin's projections in the DFT code, Os's d orbitals hold 6.92 electrons, and dxy + dx²−y² − (dxz + dyz)/2 − dz² is −0.27, with z along the axis of Vzz. These counts move charge from anions to cations, so they compare only between sites with like neighbours, and to about 0.03 electron. A positive imbalance makes Vzz more positive, but uneven p orbitals, which aren't counted, often outweigh it.", "At Eu1, Eu2, Rh, B1 and B2, a coarser mesh of k-points may change the gradient by up to a quarter, or by 0.04 × 10²¹ V/m² where it is small.", "Where the asymmetry is near 1, Vzz's sign and axis say little."]}, "run_times": {"this_property": ["r²SCAN single point with electric field gradients (10 atoms, 2,880 k-points, spin-polarised): 2.9 min on 16 vCPUs (Intel Xeon).", "r²SCAN single point with electric field gradients on a coarser k-mesh as a check (10 atoms, 1,215 k-points, spin-polarised): 2.2 min on 16 vCPUs (Intel Xeon).", "r²SCAN single point (10 atoms, 576 k-points, spin-polarised): 73 s on 16 vCPUs (Intel Xeon).", "Together these used 1.7 vCPU-hours."]}}